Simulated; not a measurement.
{"formula": "Pt2AuZn4", "space_group": "Cmmm", "property": "relaxed structure and formation energy", "method": {"name": "r²SCAN", "program": "our DFT code", "known_error": "On alloys and other crystals with few anions or none in our tests, it missed measured formation enthalpies by 0.05 eV per atom and volumes by 1.5% on average. Its competing phases and elements may have used one too. Put on one zero, their energies agreed within 0.13 meV per atom in nine of ten, but about one magnetic run in fifty ended in another state."}, "notes": ["A learned potential took the relaxation's first steps, and DFT finished it. No distortion of lower symmetry was looked for, except any that an order of spins or orbitals brings, so the crystal may be unstable against one.", "The values with spin–orbit coupling rest on a further run, with no atom moved. All the others leave it out. In our tests on six compounds, our DFT code and VASP differed by 0.01 eV per atom on average in the coupling's effect on the formation energy.", "The hull is built from a list of measured and predicted phases of these elements, in the same method. Most of those were relaxed by a learned potential and then loosely by DFT, which in a few left the potential's cell as it was.", "In our tests the cohesive energies of 22 transition metals missed by 0.4 eV per atom on average, and a compound carries its elements' errors in proportion.", "The states at the Fermi level are averaged over about 0.1 eV.", "A label such as Zn1 counts that element's sites, in the structure's order.", "The formation energy is relative to fcc Pt, fcc Au and hcp Zn.", "Our list of phases has no other structure of this formula, so none was compared."], "values": {"formation_energy_eV_per_atom": -0.456, "energy_above_hull_meV_per_atom": 13, "cohesive_energy_eV_per_atom": 3.41, "band_gap_eV": 0.0, "states_at_fermi_level_per_eV_per_atom": 0.25, "unenhanced_sommerfeld_coefficient_mJ_per_K2_per_mol_of_atoms": 0.59, "density_g_per_cm3": 12.72, "volume_Å3_per_atom": 15.82, "magnetic_order": "none", "formation_energy_with_spin_orbit_eV_per_atom": -0.439, "band_gap_with_spin_orbit_eV": 0.0, "states_at_fermi_level_with_spin_orbit_per_eV_per_atom": 0.25, "dimensions_of_bonding": 3, "is_polar": false, "nearest_neighbours_Å": {"Zn–Zn": 2.54, "Pt–Zn": 2.62, "Au–Zn": 2.63}, "neighbours": {"Pt": "8 Zn (6 at 2.62 and 2 at 2.65 Å), 2 Pt at 2.85 Å and 2 Au at 3.06 Å [distorted anticuboctahedron]", "Au": "8 Zn (4 at 2.63 and 4 at 2.70 Å) and 4 Pt at 3.06 Å [distorted cuboctahedron]", "Zn1": "4 Pt at 2.62 Å, 2 Au at 2.63 Å and 6 Zn (2 at 2.85 and 4 at 3.12 Å)", "Zn2": "6 Zn (1 at 2.54, 4 at 3.12 and 1 at 3.16 Å), 4 Pt (2 at 2.62 and 2 at 2.65 Å) and 2 Au at 2.70 Å"}, "lowest_mixture_of_other_formulas": [{"formula": "Pt7Zn12", "space_group": "Pbam", "share_of_atoms": 0.543, "formation_energy_eV_per_atom": -0.542, "structure_is_from": "the Materials Project"}, {"formula": "AuZn", "space_group": "P2_13", "share_of_atoms": 0.286, "formation_energy_eV_per_atom": -0.232, "structure_is_by_analogy": true}, {"formula": "PtZn", "space_group": "P4/mmm", "share_of_atoms": 0.171, "formation_energy_eV_per_atom": -0.632, "structure_is_from": "the Materials Project"}], "energy_above_that_mixture_meV_per_atom": 13}, "structure": {"cell": {"a": 5.696, "b": 8.853, "c": 4.392}, "sites": [["Pt", "4i", 0, 0.2594, 0], ["Au", "2c", 0.5, 0, 0.5], ["Zn", "4f", 0.25, 0.25, 0.5], ["Zn", "4g", 0.223, 0, 0]], "relaxed_in": "r²SCAN", "before_relaxation": {"source": "a calculated one from the Alexandria database", "space_group": "Cmmm", "cell": {"a": 5.74, "b": 8.983, "c": 4.453}, "sites": [["Pt", "4i", 0, 0.26, 0], ["Au", "2c", 0.5, 0, 0.5], ["Zn", "4f", 0.25, 0.25, 0.5], ["Zn", "4g", 0.2228, 0, 0]]}}, "notes_on_the_results": {"notes": ["The AuZn in the mixture lies 10 meV per atom below a measured form, which is in space group Pm-3m (COD 1510322).", "The relaxed crystal is itself among the listed phases, one from Alexandria.", "No lower state came from starting with parallel spins."]}, "run_times": {"relaxation_and_ground_state": ["The learned potential PET-MAD, first guess at the structure, which DFT may not use (7 atoms): 13 s on 4 vCPUs (AMD EPYC).", "Our DFT code, r²SCAN single point, 5 runs (7 atoms): from 8 s (288 k-points, light settings) to 20 s (768 k-points) on 4 vCPUs (AMD EPYC), summing to 67 s.", "Our DFT code, r²SCAN relaxation, 2 runs (7 atoms): 8 s (768 k-points, 4 steps) and 9 s (360 k-points, 5 steps) on 16 vCPUs (AMD EPYC).", "Our DFT code, r²SCAN single point with band energies (7 atoms, 420 k-points, bands at 332 k-points): 10 s on 16 vCPUs (AMD EPYC).", "Our DFT code, r²SCAN single point with density of states (7 atoms, 216 k-points, 1,728-point k-mesh for the density of states): 27 s on 4 vCPUs (AMD EPYC).", "Our DFT code, r²SCAN+SOC single point with density of states (7 atoms, 216 k-points, 1,728-point k-mesh for the density of states): 22 s on 16 vCPUs (AMD EPYC).", "Together these used 20 vCPU-minutes."]}}